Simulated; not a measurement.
{"formula": "MgSnP2", "space_group": "I-42d", "property": "piezoelectric response", "method": {"name": "r²SCAN, from the Berry phases and stresses of strained cells, the Born charges and the vibrations at Γ, at 0 K", "program": "dft", "known_error": "In our tests of r²SCAN on three crystals like wurtzite, d₃₃ was 2 to 20% from the measured one, and a soft crystal's coefficients, or those whose electrons' and atoms' parts largely cancel, can be much further off."}, "notes": ["The coefficients are the independent ones of one domain, in Voigt's notation, with x along a and y in the plane of a and b. e is for a held strain, and d for a free crystal.", "The values leave out spin–orbit coupling.", "The remaining notes are on the crystal's structure and ground state.", "The gap in r²SCAN is typically 20 to 30% too narrow, by our tests."], "caution": "Some of these results are doubtful; see the notes after them.", "values": {"largest_longitudinal_e_C_per_m2": 0.14, "largest_longitudinal_d_pC_per_N": 1.7, "largest_shear_d_pC_per_N": 3.3, "size_of_hydrostatic_d_pC_per_N": 0.0, "largest_longitudinal_g_mV_m_per_N": 17.8, "largest_thickness_coupling_k2_percent": 0.2, "largest_shear_thickness_coupling_k2_percent": 0.4, "largest_clamped_film_e31f_C_per_m2": 0.12, "largest_harvesting_figure_GPa": 0.2, "e_C_per_m2": {"e14": 0.11, "e36": 0.12}, "d_pC_per_N": {"d14": 2.8, "d36": 3.3}, "elastic_constants_GPa": {"C11": 88.8, "C12": 48.7, "C13": 51.4, "C33": 85.5, "C44": 41.5, "C66": 37.7}}, "structure": {"cell": {"a": 5.901, "c": 11.494}, "sites": [["Mg", "4a", 0, 0, 0], ["Sn", "4b", 0, 0, 0.5], ["P", "8d", 0.2538, 0.25, 0.125]], "relaxed_in": "r²SCAN", "starting_structure": "a calculated one from the Materials Project"}, "ground_state": {"method": "r²SCAN", "program": "dft", "energy_above_hull_meV_per_atom": 0, "magnetic_order": "none"}, "notes_on_the_results": {"notes": ["The longitudinal e is largest in size along (x, y, z) = (0.58, 0.58, 0.58), at +0.14 C/m². Of that, −0.65 comes from the electrons with the atoms held, and +0.79 from the atoms' shifts.", "A plate's most nearly longitudinal thickness vibration has a coupling k² of up to 0.2%, with the plate's normal along (x, y, z) = (0.58, 0.58, 0.57). Along it, the static permittivity with the cell held is 10.7, and the stiffness against stretching is 116 GPa. A shear thickness vibration's k² is up to 0.4%, with the normal along (x, y, z) = (0.72, 0.00, 0.69).", "In a film that its substrate holds in the plane, the transverse coefficient e₃₁,f, which is the charge on its faces for a stretch in the plane, is up to 0.12 C/m² in size, with the film's normal along c. The harvesting figure e₃₁,f²/ε is up to 0.2 GPa, with the normal along c, where the film's relative permittivity is 11.2.", "In size, the largest longitudinal d is 1.7 pC/N, along (x, y, z) = (0.58, 0.58, 0.58). The largest voltage coefficient g of a plate with electrodes on its faces, which is d over the free crystal's permittivity, both along its normal, is 17.8 mV m/N, along (x, y, z) = (0.58, 0.58, 0.57). The largest shear coefficient of any cut is 3.3 pC/N in size, with the field along c, and the shear in the plane normal to the field. The crystal isn't polar, so an equal pressure on all sides gives no polarisation.", "The electrons' and the atoms' parts largely cancel, so e and the figures that follow from it are rough."]}, "run_times": {"this_property": ["r²SCAN DFPT Γ-point phonons, permittivity and Born charges with their ground state (8 atoms, 75 k-points, 672-point k-mesh for the field's response in a reduced basis): 2.1 min on 16 vCPUs (AMD EPYC).", "r²SCAN single point with Berry-phase polarisation, 5 runs (8 atoms, 6×6×6 k-mesh): 30 to 64 s each on 4 vCPUs, summing to 4.1 min.", "Together these used 50 vCPU-minutes."]}}